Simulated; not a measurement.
{"formula": "Si", "space_group": "P6_3/mmc", "property": "effective masses", "method": {"name": "r²SCAN without spin–orbit coupling or phonons, as the bare bands' conductivity masses, averaged over each edge's carriers at 300 K", "program": "The DFT code and BoltzTraP2 26.3.1", "known_error": "In our tests against HSE06 with spin–orbit coupling, r²SCAN's mean masses were 8% off for the electrons of 12 semiconductors and 13% off for the holes of nine, which were mostly too light."}, "notes": ["A carrier's mass is the harmonic mean over directions.", "The distance to the next band is the least at one k-point, among the states within 0.1 eV of the edge.", "The remaining notes are on the crystal's structure and ground state.", "A crystal with this formula and space group has been made, but this one began from another, predicted structure, and needn't have the same arrangement of atoms.", "The gap in r²SCAN is typically 20 to 30% too narrow, by our tests."], "caution": "Some of these results are doubtful; see the notes after them.", "values": {"electron_mass_mₑ": 0.88, "electron_masses_by_direction_mₑ": {"in the ab plane": 0.98, "along c": 0.73}, "electron_density_of_states_mass_mₑ": 1.7, "effective_density_of_conduction_states_at_300_K_per_cm3": 5.6e+19, "conduction_bottom_at": "Γ", "distance_to_the_next_conduction_band_eV": 0.0, "hole_mass_mₑ": 1.2, "hole_masses_by_direction_mₑ": {"in the ab plane": 1.9, "along c": 0.73}, "hole_density_of_states_mass_mₑ": 2.3, "effective_density_of_valence_states_at_300_K_per_cm3": 8.5e+19, "valence_top_at": "Γ", "distance_to_the_next_valence_band_eV": 0.0}, "measured": ["Measured on Si (phase not stated): electron mass 0.19 m_e (lowest value of the anisotropic mass).", "Measured on Si (Fd-3m): electron mass 0.26 mₑ (a conductivity mass).", "Measured on Si (phase not stated): electron mass 0.19 m_e (smallest effective mass).", "Measured on Si (Fd-3m): electron mass 0.191 mₑ (the transverse mass).", "Measured on Si (phase not stated): electron mass 0.19 m_e (light electrons (smaller of two masses)).", "Measured on Si (Fd-3m): hole mass 0.52 m_e.", "Measured on Si (phase not stated): hole mass 0.16 m_e (smallest effective mass).", "Measured on Si (Fd-3m): hole mass 0.49 m_e (300 K).", "Measured on Si (diamond, Fd-3m): hole mass 0.52 m_e (300 K).", "Measured on Si (phase not stated): hole mass 0.16 m_e (lowest hole mass).", "Measured on Si (Fd-3m): hole mass 0.56 m_e (averaged mass).", "Measured on Si (Fd-3m): hole mass 0.55 m_e."], "structure": {"cell": {"a": 10.374, "c": 16.983}, "sites": [["Si", "4e", 0, 0, 0.1817], ["Si", "4f", "1/3", "2/3", 0.1804], ["Si", "6h", 0.5348, 0.0696, 0.25], ["Si", "6h", 0.7977, 0.5954, 0.25], ["Si", "12k", 0.1235, 0.247, 0.6386], ["Si", "12k", 0.4579, 0.9158, 0.1353], ["Si", "24l", 0.0499, 0.3306, 0.0645]], "relaxed_in": "r²SCAN", "starting_structure": "a calculated one from the Alexandria database"}, "ground_state": {"method": "r²SCAN", "program": "dft", "energy_above_hull_meV_per_atom": 85, "magnetic_order": "none"}, "notes_on_the_results": {"notes": ["Two bands meet at the conduction bottom, to within 5 meV.", "A check of the slopes at some points suggests that the interpolation makes the holes about 8% too heavy.", "The remaining notes are on the crystal's structure and ground state.", "Another structure of this formula, a measured one (COD 4104917) in space group Fd-3m, lies 85 meV per atom below the crystal."]}, "run_times": {"this_property": ["r²SCAN single point with band energies, 6 runs (68 atoms, 18 k-points): from 18 s (bands at 8 k-points) to 3.0 min (bands at 320 k-points) on 16 vCPUs (AMD EPYC), summing to 9.8 min.", "BoltzTraP2, band interpolation and Boltzmann transport (68 atoms, 24 bands, 288 irreducible k-points): 9 s on 4 vCPUs (AMD EPYC).", "Together these used 2.6 vCPU-hours."]}}